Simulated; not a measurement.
{"formula": "TlRa2Cu2CmO7", "space_group": "Pmm2", "property": "electric field gradients and quadrupole couplings", "method": {"name": "r²SCAN+U (U = 3 eV on Cu)", "program": "dft", "known_error": "In our tests on 74 crystals, none a known magnet or with a U, 83 quadrupole couplings lay typically 10% from the measured ones, but small ones can be far off, and in four salts with nearly degenerate d orbitals Fe's Mössbauer splittings were mostly 1.6 to 3 times too large."}, "notes": ["The gradients are for atoms at rest. Vzz is the tensor's principal value of largest size. A coupling is the size of eQVzz/h, for the isotope's tabulated quadrupole moment Q (Stone, IAEA, INDC(NDS)-0833, 2021). A site's number counts its element's sites in the structure's order.", "Spin–orbit coupling is left out, which can move the gradients at and beside Tl and Cm. In our tests it moved some heavy elements' by next to nothing, and Bi's in Bi₂Se₃ by over half.", "We haven't compared a gradient at Tl and Ra with measurement, so the known error doesn't cover it.", "The gradients are those of the magnetic state, whose order, uneven filling of the orbitals or slight distortion can give a site a gradient or an asymmetry that the structure's symmetry forbids. Where it makes a site's atoms differ, the largest is given. An NQR line leaves out the hyperfine field of that order, which would split it.", "The remaining notes are on the crystal's structure and ground state.", "Nearly all the compounds of Cm and Ra from which the hull is built are copies of like elements' compounds, so a missing competing phase is likelier than usual.", "In our tests on ten oxides and oxychlorides of divalent Cu, the gap in r²SCAN with a U missed measured ones by 0.4 eV on average, and was from 1.0 too narrow to 0.4 too wide.", "With spin–orbit coupling a gap in r²SCAN+U is usually too narrow, so it needn't be nearer the real one than the gap without.", "r²SCAN+U can choose the wrong magnetic order, or give one to a crystal that really has none.", "Where Cu is beyond divalent, the gap and the moments can be false: r²SCAN with a U gave both to LaCuO₃, whose films are paramagnetic metals (Wang et al., arXiv:2504.07369, 2025)."], "caution": "Some of these results are doubtful; see the notes after them.", "structure": {"cell": {"a": 3.912, "b": 13.005, "c": 3.942}, "sites": [["Tl", "1a", 0, 0, 0], ["Ra", "2h", 0.5, 0.2055, 0.4357], ["Cu", "2g", 0, 0.3727, 0.9362], ["Cm", "1d", 0.5, 0.5, 0.4365], ["O", "1c", 0.5, 0, 0.3158], ["O", "2g", 0, 0.1602, 0.9196], ["O", "2g", 0, 0.3848, 0.4361], ["O", "2h", 0.5, 0.3854, 0.9372]], "relaxed_in": "r²SCAN+U (U = 3 eV on Cu)", "starting_structure": "a guess, made by putting other elements into another crystal's structure, with its cell estimated from like compounds, by learned potentials and a fit to DFT's volumes"}, "values": {"sites": {"Tl": {"Vzz_1e21_V_per_m2": -40.2, "asymmetry": 0.88}, "Ra": {"Vzz_1e21_V_per_m2": -11.6, "asymmetry": 0.28}, "Cu": {"Vzz_1e21_V_per_m2": -6.81, "asymmetry": 0.06, "Vzz_axis": "along b", "isotope": "63Cu", "quadrupole_coupling_size_MHz": 36.2, "highest_NQR_line_MHz": 18.1}, "Cm": {"Vzz_1e21_V_per_m2": null}, "O1": {"Vzz_1e21_V_per_m2": -8.88, "asymmetry": 0.76, "isotope": "17O", "quadrupole_coupling_size_MHz": 5.5, "highest_NQR_line_MHz": 1.51}, "O2": {"Vzz_1e21_V_per_m2": 13.8, "asymmetry": 0.08, "isotope": "17O", "quadrupole_coupling_size_MHz": 8.53, "highest_NQR_line_MHz": 2.55}, "O3": {"Vzz_1e21_V_per_m2": 11.0, "asymmetry": 0.32, "isotope": "17O", "quadrupole_coupling_size_MHz": 6.82, "highest_NQR_line_MHz": 2.01}, "O4": {"Vzz_1e21_V_per_m2": 11.0, "asymmetry": 0.32, "isotope": "17O", "quadrupole_coupling_size_MHz": 6.81, "highest_NQR_line_MHz": 2.0}}}, "ground_state": {"method": "r²SCAN+U", "program": "dft", "energy_above_hull_meV_per_atom": 3, "magnetic_order": "antiferromagnetic"}, "notes_on_the_results": {"notes": ["In 10²¹ V/m², Vzz comes out as −17.2 (asymmetry 0.09) at Cm. That isn't given as a value, since the f shell may be partly filled, and this calculation can't be relied on for which of its orbitals are filled.", "By Löwdin's projections, Cu's d orbitals hold 9.34 electrons, and dxy + dx²−y² − (dxz + dyz)/2 − dz² is −0.52, with z along the axis of Vzz. These counts move charge from anions to cations, so they compare only between sites with like neighbours, and to about 0.03 electron. A positive imbalance makes Vzz more positive, but uneven p orbitals, which aren't counted, often outweigh it.", "Where the asymmetry is near 1, Vzz's sign and axis say little.", "The remaining notes are on the crystal's structure and ground state.", "The electrons with a U may settle in several states, and this is the lowest that a search found in this cell."]}, "run_times": {"this_property": ["r²SCAN+U single point with electric field gradients (26 atoms, 100 k-points, spin-polarised): 3.7 min on 16 vCPUs (Intel Xeon).", "r²SCAN+U single point (26 atoms, 100 k-points, spin-polarised): 3.8 min on 16 vCPUs (Intel Xeon).", "Together these used 2.0 vCPU-hours."]}}